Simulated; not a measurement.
{"formula": "Y3Mg2Rh3Zn", "space_group": "Amm2", "property": "electric field gradients and quadrupole couplings", "method": {"name": "r²SCAN", "program": "dft", "known_error": "In our tests on 74 crystals, 83 quadrupole couplings of various elements lay typically 10% from the measured ones, and within 25% four times in five, though small ones can be far off."}, "notes": ["The gradients are for atoms at rest. Vzz is the tensor's principal value of largest size. A coupling is the size of eQVzz/h, for the isotope's tabulated quadrupole moment Q (Stone, IAEA, INDC(NDS)-0833, 2021). A site's number counts its element's sites in the structure's order."], "caution": "Some of these results are doubtful; see the notes after them.", "values": {"sites": {"Y1": {"Vzz_1e21_V_per_m2": -2.31, "asymmetry": 0.46}, "Y2": {"Vzz_1e21_V_per_m2": 1.89, "asymmetry": 0.81}, "Mg": {"Vzz_1e21_V_per_m2": -0.74, "asymmetry": 0.56, "isotope": "25Mg", "quadrupole_coupling_size_MHz": 3.55, "highest_NQR_line_MHz": 1.01}, "Rh1": {"Vzz_1e21_V_per_m2": 4.41, "asymmetry": 0.95}, "Rh2": {"Vzz_1e21_V_per_m2": 6.51, "asymmetry": 0.49}, "Zn": {"Vzz_1e21_V_per_m2": 2.69, "asymmetry": 0.23, "Vzz_axis": "along b", "isotope": "67Zn", "quadrupole_coupling_size_MHz": 7.93, "highest_NQR_line_MHz": 2.35}}}, "structure": {"cell": {"a": 3.981, "b": 12.5, "c": 7.21}, "sites": [["Y", "2a", 0, 0, 0], ["Y", "4d", 0, 0.2008, 0.3645], ["Mg", "4e", 0.5, 0.1198, 0.6953], ["Rh", "2a", 0, 0, 0.561], ["Rh", "4e", 0.5, 0.1666, 0.0735], ["Zn", "2b", 0.5, 0, 0.329]], "relaxed_in": "r²SCAN", "starting_structure": "a calculated one from the Open Quantum Materials Database"}, "ground_state": {"method": "r²SCAN", "program": "dft", "energy_above_hull_meV_per_atom": 8, "magnetic_order": "none"}, "notes_on_the_results": {"notes": ["At Y1, Y2, Mg, Rh1 and Rh2, a coarser mesh of k-points may change the gradient by up to a quarter, or by 0.04 × 10²¹ V/m² where it is small.", "Where the asymmetry is near 1, Vzz's sign and axis say little."]}, "run_times": {"this_property": ["r²SCAN single point with electric field gradients, 2 runs (9 atoms): 17 s (1,080 k-points) and 31 s (2,448 k-points) on 16 vCPUs (AMD EPYC)."]}}